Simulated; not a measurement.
{"formula": "Cd3PCl3", "space_group": "P-3m1", "property": "infrared spectrum", "method": {"name": "r²SCAN+rVV10, from the harmonic vibrations at Γ and the Born charges, with the response to a field in r²SCAN", "program": "dft", "known_error": "In our tests of r²SCAN on 200 measured infrared and Raman lines of 41 crystals, half of the frequencies were within 1.6% and nine in ten within 7%, soft ones worst, but no intensity was compared with a measurement."}, "notes": ["By symmetry, the optical modes are 4A1g + 5Eg, seen in Raman spectra alone; 6A2u + 8Eu, seen in infrared spectra alone; and 2A1u + A2g, seen in neither.", "Only a few kinds of bond are examined in naming a mode's motion, so it may also stretch others.", "The lines are at their harmonic, transverse frequencies. Stability away from Γ wasn't calculated. Intensities are areas, averaged over directions and for a mole of the formula as it's written. A relative one has the largest as 100, and is null where symmetry forbids the line. Brackets give the direction of the field that is absorbed. Only the main shares of the kinetic energy are given.", "The remaining notes are on the crystal's structure and ground state.", "The gap in r²SCAN+rVV10 is typically 20 to 30% too narrow, by our tests."], "caution": "Some of these results are doubtful; see the notes after them.", "values": {"infrared_active_lines": 14, "strongest_line_cm-1": 116, "its_intensity_km_per_mol": 165, "total_intensity_km_per_mol": 1094, "highest_polar_longitudinal_frequency_cm-1": 395, "lines": [{"frequency_cm-1": 23, "symmetry": "A1u", "relative_intensity": null, "raman_active": false, "kinetic_energy": "Cd 99%"}, {"frequency_cm-1": 34, "symmetry": "Eu (⊥ c)", "relative_intensity": 0, "raman_active": false, "kinetic_energy": "Cd 94%"}, {"frequency_cm-1": 50, "symmetry": "Eg", "relative_intensity": null, "raman_active": true, "kinetic_energy": "Cd 75%, Cl 25%"}, {"frequency_cm-1": 54, "symmetry": "Eu (⊥ c)", "relative_intensity": 20, "raman_active": false, "kinetic_energy": "Cd 87%"}, {"frequency_cm-1": 70, "symmetry": "A2u (∥ c)", "relative_intensity": 1, "raman_active": false, "kinetic_energy": "Cd 90%"}, {"frequency_cm-1": 76, "symmetry": "Eu (⊥ c)", "relative_intensity": 12, "raman_active": false, "kinetic_energy": "Cd 87%"}, {"frequency_cm-1": 83, "symmetry": "A2g", "relative_intensity": null, "raman_active": false, "kinetic_energy": "Cl 100%"}, {"frequency_cm-1": 87, "symmetry": "A2u (∥ c)", "relative_intensity": 63, "raman_active": false, "kinetic_energy": "Cd 76%, Cl 23%", "motion": "stretches Cd–Cl"}, {"frequency_cm-1": 92, "symmetry": "Eu (⊥ c)", "relative_intensity": 53, "raman_active": false, "kinetic_energy": "Cl 52%, Cd 47%"}, {"frequency_cm-1": 95, "symmetry": "A1g", "relative_intensity": null, "raman_active": true, "kinetic_energy": "Cd 73%, Cl 19%"}, {"frequency_cm-1": 110, "symmetry": "A1u", "relative_intensity": null, "raman_active": false, "kinetic_energy": "Cl 99%"}, {"frequency_cm-1": 115, "symmetry": "Eg", "relative_intensity": null, "raman_active": true, "kinetic_energy": "Cl 86%"}, {"frequency_cm-1": 116, "symmetry": "Eu (⊥ c)", "relative_intensity": 100, "raman_active": false, "kinetic_energy": "Cd 60%, Cl 38%"}, {"frequency_cm-1": 148, "symmetry": "Eg", "relative_intensity": null, "raman_active": true, "kinetic_energy": "Cl 97%", "motion": "stretches Cd–Cl"}, {"frequency_cm-1": 165, "symmetry": "Eu (⊥ c)", "relative_intensity": 60, "raman_active": false, "kinetic_energy": "Cl 84%, Cd 16%", "motion": "stretches Cd–Cl"}, {"frequency_cm-1": 165, "symmetry": "A2u (∥ c)", "relative_intensity": 90, "raman_active": false, "kinetic_energy": "Cd 52%, Cl 44%"}, {"frequency_cm-1": 166, "symmetry": "Eg", "relative_intensity": null, "raman_active": true, "kinetic_energy": "Cl 89%", "motion": "stretches Cd–Cl"}, {"frequency_cm-1": 185, "symmetry": "A2u (∥ c)", "relative_intensity": 51, "raman_active": false, "kinetic_energy": "Cd 72%, Cl 26%"}, {"frequency_cm-1": 193, "symmetry": "A1g", "relative_intensity": null, "raman_active": true, "kinetic_energy": "Cl 83%, Cd 16%", "motion": "stretches Cd–Cl"}, {"frequency_cm-1": 203, "symmetry": "Eu (⊥ c)", "relative_intensity": 94, "raman_active": false, "kinetic_energy": "Cl 88%", "motion": "stretches Cd–Cl"}, {"frequency_cm-1": 233, "symmetry": "A2u (∥ c)", "relative_intensity": 3, "raman_active": false, "kinetic_energy": "Cl 77%, Cd 23%", "motion": "stretches Cd–Cl"}, {"frequency_cm-1": 250, "symmetry": "A1g", "relative_intensity": null, "raman_active": true, "kinetic_energy": "Cl 96%", "motion": "stretches Cd–Cl"}, {"frequency_cm-1": 308, "symmetry": "Eg", "relative_intensity": null, "raman_active": true, "kinetic_energy": "P 98%", "motion": "stretches Cd–P"}, {"frequency_cm-1": 363, "symmetry": "A1g", "relative_intensity": null, "raman_active": true, "kinetic_energy": "P 90%", "motion": "stretches Cd–P"}, {"frequency_cm-1": 364, "symmetry": "Eu (⊥ c)", "relative_intensity": 76, "raman_active": false, "kinetic_energy": "P 75%, Cd 25%", "motion": "stretches Cd–P"}, {"frequency_cm-1": 389, "symmetry": "A2u (∥ c)", "relative_intensity": 41, "raman_active": false, "kinetic_energy": "P 84%, Cd 15%", "motion": "stretches Cd–P"}]}, "structure": {"cell": {"a": 7.633, "c": 7.101}, "sites": [["Cd", "1a", 0, 0, 0], ["Cd", "2d", "1/3", "2/3", 0.0073], ["Cd", "3f", 0.5, 0, 0.5], ["P", "2d", "1/3", "2/3", 0.3519], ["Cl", "6i", 0.1695, 0.8305, 0.8026]], "relaxed_in": "r²SCAN+rVV10", "starting_structure": "a calculated one from the Materials Project"}, "ground_state": {"method": "r²SCAN+rVV10", "program": "dft", "energy_above_hull_meV_per_atom": 4, "magnetic_order": "none"}, "notes_on_the_results": {"notes": ["The second strongest line, at 203 cm⁻¹, is 94% as strong as the strongest, so a small error could make them change places.", "The Born charges, as means over directions and each element's atoms, are 1.97 for Cd, −1.24 for P and −1.55 for Cl. A line's dipole needn't follow from the mean Born charges, since their principal values run from 0.91 to 3.07 for Cd and from −1.90 to −1.21 for Cl."]}, "run_times": {"this_property": ["r²SCAN+rVV10 finite-difference Γ-point phonons with their ground state (14 atoms, 48 k-points): 60 s on 16 vCPUs (AMD EPYC).", "r²SCAN DFPT permittivity and Born charges with their ground state (14 atoms, 48 k-points, further k-points of its own for the field's response): 16 s on 16 vCPUs (AMD EPYC).", "Together these used 20 vCPU-minutes."]}}